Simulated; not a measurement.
{"formula": "Mg2Pd4SnSb", "space_group": "R-3m", "property": "optical response and colour of a metal", "method": {"name": "r²SCAN", "program": "dft", "known_error": "In our tests on 21 metals, its reflectance near 633 nm missed the measured one by 4 percentage points in the median, but by 19 to 28 in copper, TiN and AuAl₂, and in an earlier test by 38 in VN."}, "notes": ["The spectrum is that of independent particles, without local fields or spin–orbit coupling. The free electrons' damping isn't calculated, but taken as 0.1 eV. The transitions between bands are smeared by 0.1 eV, and their lifetimes, which would smooth peaks and dips, are left out.", "A reflectance is a flat surface's at normal incidence, and the colour is that of its mirror reflection in daylight. They and ε are means over polarisations. The film is free-standing and has that mean ε, and the sunlight is AM1.5G. The sphere is far smaller than the wavelength, and a value for a range is a mean over photon energy. The dip is the lowest clear local minimum from 390 to 750 nm, and its place is only rough.", "The lowest plasmon is taken as the first energy at which ε₁ rises through zero with an ε₂ under 2, or under 5 if that zero is sharp. The strongest peak of energy loss can lie far higher."], "structure": {"cell": {"a": 4.566, "c": 22.446}, "sites": [["Mg", "6c", 0, 0, 0.2507], ["Pd", "6c", 0, 0, 0.1241], ["Pd", "6c", 0, 0, 0.3742], ["Sn", "3a", 0, 0, 0], ["Sb", "3b", 0, 0, 0.5]], "relaxed_in": "r²SCAN", "starting_structure": "a calculated one from the Alexandria database"}, "values": {"unscreened_plasma_energy_of_free_electrons_eV": 6.46, "least_unscreened_plasma_energy_over_polarisations_eV": 6.31, "polarisation_of_plasmon_and_onset": "none, as they are those of the mean ε", "lowest_plasmon_eV": 1.97, "interband_onset_eV": null, "width_of_clear_window_above_plasmon_eV": 0.0, "reflectance_percent": {"450 nm": 42, "550 nm": 31, "633 nm": 27, "650 nm": 39}, "permittivity_at_633_nm": {"ε1": -0.2, "ε2": 3.5}, "dip_in_reflectance": {"wavelength_nm": 610, "reflectance_percent": 22}, "interband_ε2": {"0.5 eV": 46, "0.75 eV": 25, "1 eV": 8.7, "1.25 eV": 5.1, "1.5 eV": 4.5, "2 eV": 3.3, "3 eV": 14, "5 eV": 6.5}, "plasmonic_quality_−ε1/ε2_at_633_nm": 0.06, "colour_CIELAB": {"L*": 62, "a*": -1, "b*": -15, "C*": 15}, "sunlight_absorbed_by_an_opaque_piece_percent": 36, "daylight_through_a_10_nm_film_percent": 51, "width_of_hyperbolic_range_eV": 0.0, "absorption_of_a_small_sphere_in_water_um2_per_um3": {"400 to 700 nm": 22, "700 to 1350 nm": 7.4}, "mean_interband_ε2_from_800_to_2500_nm": 15}, "ground_state": {"method": "r²SCAN", "program": "dft", "energy_above_hull_meV_per_atom": 25, "magnetic_order": "none"}, "notes_on_the_results": {"notes": ["The free electrons' plasma energy is 6.46 eV (6.5 across c and 6.3 along c). With the transitions between bands, the lowest plasmon lies at 1.97 eV, where the mean ε₁ rises through zero and ε₂, with the free electrons' part, is 3.6. With such a loss a zero counts only if its width is under a fifth of its energy, and this one's width is 0.28 eV, which depends on the assumed damping. By axis, the lowest plasmons are: 1.97 eV across c and 1.96 eV along c.", "Up to 8 eV, the mean ε₂ of the transitions between bands has local peaks of 14 at 3.0 eV and 7.4 at 6.9 eV. It is already over 1 at 0.3 eV, the lowest energy that is looked at, so no onset is given. It is over 1 at the plasmon, so no clear window, in which it would stay under 1, opens there.", "At 633 nm, depending on the polarisation, it reflects 28% across c and 26% along c, a contrast of 2 points.", "Between 0.5 and 5 eV, a small sphere of it in water absorbs with its most prominent peak at 1.84 eV, where its cross-section for each volume is 60 μm² per μm³ and ε is −3.6 + 3.1i for the polarisation that absorbs most. The sphere's plasmon needs ε₁ near −3.5 and a small ε₂.", "From 4.53 eV to 4.67 eV, ε₁ is negative for one polarisation and positive for another, and that is the widest of several such stretches. But to count as hyperbolic it has to be larger in size than ε₂ in both, and no such range is 0.05 eV wide. Within that stretch it comes nearest at 4.63 eV, where ε is −0.14 + 6.1i across c and 0.11 + 6.6i along c."]}, "run_times": {"this_property": ["r²SCAN single point with independent-particle optics (8 atoms, 500 k-points, 123 bands, k·p interpolation between the k-points): 2.0 min on 4 vCPUs (AMD EPYC)."]}}